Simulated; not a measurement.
{"formula": "Pt3AuZn6", "space_group": "P2_1/m", "property": "Bader charges", "method": {"name": "r²SCAN, with Bader's analysis of the density", "program": "our DFT code", "known_error": "In our tests on over 100 crystals, our DFT code's and VASP's mean charges of an element differed by 0.01 e in the median, and by about 0.3 e at most, in perchlorates, where our DFT code's match a calculation with all the electrons."}, "notes": ["Sites are numbered by element in the order of the structure's list, and are given only where an element's atoms differ by 0.05 e or more.", "A Bader charge is not an oxidation state: in a salt it's usually smaller, and in an alloy it also counts how the atoms share the space.", "Our own script averages the atoms' charges, and gives any maximum of the density on a bond between two like atoms of a non-metal or metalloid to those atoms.", "Electrons between the atoms, as in an electride, count as an atom's unless the density has a maximum there.", "The values leave out spin–orbit coupling."], "structure": {"cell": {"a": 7.252, "b": 4.48, "c": 9.469, "beta": 109.76}, "sites": [["Pt", "2e", 0.0858, 0.25, 0.2188], ["Pt", "2e", 0.3031, 0.25, 0.022], ["Pt", "2e", 0.671, 0.25, 0.6311], ["Au", "2e", 0.8788, 0.25, 0.4236], ["Zn", "2e", 0.0776, 0.25, 0.7298], ["Zn", "2e", 0.2881, 0.25, 0.5158], ["Zn", "2e", 0.4846, 0.25, 0.3233], ["Zn", "2e", 0.5011, 0.25, 0.835], ["Zn", "2e", 0.6975, 0.25, 0.1288], ["Zn", "2e", 0.8955, 0.25, 0.928]], "relaxed_in": "r²SCAN", "starting_structure": "a calculated one from the Alexandria database"}, "values": {"mean_charges_e": {"Pt": -0.83, "Au": -0.63, "Zn": 0.52}, "charges_of_unlike_sites_e": {"Pt1": -0.72, "Pt2": -0.96, "Pt3": -0.81, "Zn1": 0.55, "Zn2": 0.57, "Zn3": 0.53, "Zn4": 0.39, "Zn5": 0.48, "Zn6": 0.59}, "mean_basin_volumes_Å3": {"Pt": 19.2, "Au": 19.2, "Zn": 11.3}}, "ground_state": {"method": "r²SCAN", "program": "our DFT code", "energy_above_hull_meV_per_atom": 48, "magnetic_order": "none"}, "run_times": {"this_property": ["Our DFT code, r²SCAN single point with Bader charges (20 atoms, 320 k-points): 51 s on 16 vCPUs (Intel Xeon)."]}}